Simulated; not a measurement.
{"material": "amorphous P₅Te₅₂Se₄₃", "nominal_atomic_percent": {"P": 5.0, "Se": 43.0, "Te": 52.0}, "how_its_cells_were_made": "A learned potential (a NEP) cooled 6 melts of about 100 atoms (starting temperature 1200 K) at 0.7 K/ps, under 0.3 GPa, and another, PET-MAD, annealed them. VASP, in r²SCAN+rVV10 without spin, then relaxed each glass's atoms and volume at 0 K. The melts were cooled under a load, which was chosen to bring six trial glasses near their measured densities. So fast a quench leaves more disorder than a real glass has, and the composition may really crystallise or unmix.", "cell": "Number 3 of 6. One cell's values scatter about the glass's.", "atoms_in_the_cell": {"P": 4, "Se": 43, "Te": 52}, "structure": {"method": "A learned potential's quench, last relaxed in r²SCAN+rVV10 by our DFT code.", "cubic_cell_side_angstrom": 14.846, "positions_angstrom": {"P": [[13.63, 0.14, 2.32], [10.57, 7.9, 6.95], [0.57, 1.19, 1.44], [0.45, 2.62, 6.2]], "Se": [[7.56, 7.94, 10.85], [13.74, 0.98, 6.3], [10.07, 0.2, 2.15], [11.63, 3.71, 5.33], [10.91, 8.91, 8.96], [1.8, 14.05, 1.6], [12.52, 7.31, 6.13], [3.41, 10.45, 4.58], [13.06, 13.41, 9.68], [11.96, 1.5, 1.51], [2.0, 10.77, 9.85], [1.7, 2.7, 8.18], [9.42, 3.18, 4.19], [8.57, 2.19, 13.76], [5.8, 14.65, 1.47], [1.82, 2.28, 4.52], [9.64, 6.42, 14.4], [7.14, 1.22, 10.11], [11.88, 12.88, 11.68], [4.69, 6.91, 0.69], [9.6, 9.06, 5.37], [6.52, 3.71, 7.12], [13.95, 11.54, 2.57], [7.66, 5.83, 2.03], [8.62, 10.15, 2.09], [10.48, 11.81, 14.56], [11.8, 8.11, 1.81], [7.69, 12.03, 7.31], [11.71, 4.16, 9.36], [1.28, 3.99, 12.47], [14.39, 6.4, 9.0], [1.23, 7.85, 8.15], [9.03, 6.31, 7.52], [13.43, 13.16, 0.93], [14.76, 0.91, 14.1], [4.87, 3.13, 13.89], [12.12, 3.64, 13.14], [14.1, 4.45, 6.2], [3.08, 12.7, 10.69], [4.32, 8.58, 12.02], [5.17, 9.23, 8.62], [14.62, 2.55, 9.57], [10.32, 0.76, 8.09]], "Te": [[9.43, 13.52, 11.3], [4.35, 5.37, 4.27], [9.33, 6.23, 10.14], [11.3, 13.28, 5.29], [8.52, 10.26, 14.06], [6.75, 9.26, 3.46], [10.25, 3.28, 7.59], [4.96, 11.82, 14.58], [2.24, 11.59, 14.17], [10.16, 2.69, 11.84], [5.63, 5.07, 10.62], [7.31, 4.86, 4.55], [6.63, 2.04, 2.47], [5.84, 13.64, 12.68], [11.55, 6.24, 3.56], [7.2, 9.42, 7.0], [5.96, 11.82, 10.61], [4.0, 9.07, 2.01], [2.21, 8.91, 13.27], [5.36, 11.77, 3.66], [4.65, 14.77, 6.9], [4.43, 3.45, 1.62], [6.23, 7.62, 13.63], [1.58, 5.06, 14.77], [13.1, 9.41, 11.54], [2.55, 6.11, 6.43], [9.88, 4.66, 1.65], [9.35, 14.16, 14.72], [4.91, 2.46, 10.29], [5.36, 5.9, 7.9], [3.21, 10.6, 7.51], [11.33, 11.21, 7.79], [13.76, 7.25, 0.35], [7.03, 4.36, 13.53], [2.7, 14.68, 9.0], [0.6, 12.49, 7.55], [11.78, 10.96, 3.73], [11.69, 6.2, 12.9], [14.57, 6.96, 11.45], [4.18, 2.74, 5.9], [14.74, 0.25, 10.72], [8.49, 12.97, 5.09], [3.8, 14.52, 3.09], [7.66, 0.44, 7.65], [0.03, 13.86, 5.19], [13.81, 10.32, 6.99], [2.07, 1.63, 12.99], [1.63, 7.5, 2.34], [14.14, 4.55, 1.45], [13.81, 10.1, 14.11], [8.64, 10.8, 11.09], [0.96, 7.99, 4.92]]}}, "density": {"method": "The volume that VASP's r²SCAN+rVV10 gave after the learned potential's quench.", "known_error": "It was about 4% under the measured density in 32 chalcogenide glasses and films.", "g_per_cm3": 5.15}, "thermal_conductivity": {"method": "Calculated by the harmonic theory of Allen and Feldman, in r²SCAN+rVV10 without spin, by our plane-wave PAW DFT code. That relaxed the cell's atoms again at its volume, to 0.003 eV/Å, and found its force constants by perturbation theory, at 300 eV and Γ. They were interpolated to 4×4×4 wavevectors. The long-ranged forces of the Born charges are left out in this cell, where the filled and empty levels at that k-point, which may be a defect's, lie within 0.5 eV, and the levels there are smeared by 0.05 eV. A mode's diffusivity sums its couplings to the others by the heat flux, and we gave that sum's delta function a Gaussian's standard deviation of 0.29 meV, which is four spacings of the lower half of the modes. The modes have Bose–Einstein statistics, and the structure is frozen at every temperature. Anharmonicity, the long free paths of sound waves, any electrons' heat and a film's interfaces are left out.", "known_error": "It usually reads low, and it failed its check on changes. For about 35 chalcogenide glasses and films at room temperature, it gave a median of about 0.75 of the measured value, and 0.6 to 1.15 for eight in ten. Most bulk selenides read about 0.7, as did Ge₂Sb₂Te₅, the best-measured film, while one laboratory's films and two Te-rich glasses mostly read high. It followed the changes among bulk Ge–Ga–Se glasses, but among like tellurides it did worse than assuming none. Other temperatures are unchecked, and many such glasses soften or crystallise below 600 K.", "at_300_k_w_per_m_k": 0.146, "along_x_y_and_z_at_300_k_w_per_m_k": [0.163, 0.132, 0.143], "by_temperature_w_per_m_k": {"100 K": 0.138, "150 K": 0.143, "200 K": 0.145, "250 K": 0.146, "300 K": 0.146, "400 K": 0.147, "500 K": 0.147, "600 K": 0.147}}, "run_times": ["r²SCAN+rVV10 relaxation, perturbation theory and Allen–Feldman sums in our DFT code (99 atoms): 1,446 s on 16 vCPUs (AMD EPYC)."]}